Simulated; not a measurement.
{"step": "CH3CH(C)NC(CH3)O* → CH3C(O)N* + CH3CHC*", "face": "Co(0001)", "about": "Part of a network of reactions for the thermal atomic layer deposition of Co on itself. The slab was cut from the crystal at rev-vdW-DF2's lattice (a = 2.478, c = 4.003 Å), and is 6.0 Å thick, with its lowest 50% of atoms held. It's a magnet in rev-vdW-DF2, with up to 1.7 μB on an atom, and the learned potentials that proposed its structures take no spin. In rev-vdW-DF2's tests of this slab with Cl, CO and an adatom, a finer k-mesh than the energies' moved an energy of adsorption by up to 0.02 eV (1.2%), a wider cell (where the site was the same) by 0.01 eV (0.7%), and more held layers by 0.02 eV (0.9%), where the percentages are of those energies' mean size. r²SCAN+rVV10 makes the clean slab a stronger magnet than rev-vdW-DF2 does (1.80 μB an atom against 1.67), and can stand apart on it: counted from CH₄ and H₂, it puts a C atom 0.67 eV higher, against at most 0.13 on the pure metals without spin.", "method": "Plane-wave PAW DFT in our DFT code. rev-vdW-DF2 made the structures and vibrations, from starts that learned potentials proposed, and r²SCAN+rVV10, optB88-vdW and RPBE are single points on those structures. optB88-vdW is close kin to rev-vdW-DF2, so their agreement shows little, and RPBE has no dispersion, so it binds large fragments too weakly. A star marks what is adsorbed. Each fragment is alone in its cell on a clean face, where a film that grows is crowded and rough. Energies are electronic, with no zero-point energy unless they say so. The slab is Co64, with its lowest 32 atoms held, in a cell of 0.85 nm² by 22.5 Å, with a dipole correction. Its k-mesh is 2×2 shifted for structures and 3×3 shifted for energies, which are extrapolated from a Gaussian smearing of 0.2 eV. Each energy had a search for lower electronic states. rev-vdW-DF2's also tested for a magnet, and the other methods have spin only where it found one. Wavenumbers are with the slab held still, so by the reduced mass the stretch of a bond to one of its atoms is too low, by up to about half where that atom is much the lighter. Reactants and products are each at their lowest found, and apart, from runs that aren't among those timed here. Atoms count as bonded within 1.22 times the sum of their covalent radii plus 0.1 Å, and hollows of different stacking aren't told apart.", "search": "The learned potential PET-MAD began 18 scans and 40 guesses with the bonds half made, and refined the lowest, which it also tried at 24 other places. Another learned potential climbed from 32 copies of the lowest tops. DFT tried 4 of the lowest paths, and a lower one may exist. Moves between sites and conformers are taken to be faster than the step. One calculator jumped between all these structures, which is the likely cause of any warning on its trajectory's energy.", "known_errors": ["Against 15 barriers of small molecules on Ru, Rh, Ir and NiAl, derived from measurements (three are those of functionals that match molecular beams, one of them RPBE), the mean absolute error was 0.41 eV (46% of the mean size) in rev-vdW-DF2, 0.50 (55%) in r²SCAN+rVV10, 0.35 (39%) in optB88-vdW and 0.16 (18%) in RPBE. On average rev-vdW-DF2 put the 7 from the gas 0.56 eV (77%) too low, the 5 splittings on the surface 0.29 eV (31%) too low and the 3 recombinations 0.28 eV (22%) too high. In rev-vdW-DF2, 29 differences between them of over 0.2 eV (0.87 on average) were 58% off, and 86% had the right sign. So rev-vdW-DF2 missed our pass mark (0.2 eV and 25%, with differences under 50% off and 85% right in sign). RPBE met it. Trends between faces are barely tested. No measured case had a halogen, a precursor or a large ligand, or was on Mo or a silicide.", "A random 162 steps were searched again on PET-MAD alone, about three times as hard and from another seed. In rev-vdW-DF2 its top was over 0.1 eV lower (about 14% of a typical barrier) in 24, and that much higher in 11. Only 10 of the lower ones were converged saddles that lead to the products, and those were at most 0.5 eV lower.", "As a test of the program alone, VASP made r²SCAN+rVV10 single points on the same structures for 1099 steps of smaller fragments without spin. Its barriers differed from our DFT code's by a mean 0.004 eV (0.6% of their mean size), and by at most 0.03."], "outcome": "The top is a saddle that was converged on DFT's forces, with a negative curvature along its mode. DFT relaxations from its two sides gave the structures before and after it. Those could stop at 0.05 eV/Å, so either may be a shelf and no true minimum.", "top_above_the_reactants_eV": {"rev-vdW-DF2": 0.79, "r²SCAN+rVV10": 0.7, "optB88-vdW": 0.81, "RPBE": 1.08, "range": "0.38 eV, 45% of their mean size (0.11 eV without RPBE)"}, "reaction_energy_eV": {"rev-vdW-DF2": -0.33, "r²SCAN+rVV10": -0.51, "optB88-vdW": -0.33, "RPBE": -0.33, "range": "0.18 eV, 48% of their mean size (0.18 eV without RPBE)", "signs": "agree"}, "rates": {"about": "By transition-state theory, at kT/h over the highest in free energy of the top and the two sides, with no tunnelling, diffusion or count of equivalent paths. Where two fragments meet, a constant is per site, and is to be multiplied by both coverages. The adsorbate's atoms vibrate harmonically on a rigid slab, with imaginary modes and those under 50 cm⁻¹ raised to that, which understates the entropy of what is loosely bound.", "°C": [200, 300, 400], "forward": {"rev-vdW-DF2_zero_point_change_to_the_top_eV": -0.11, "rev-vdW-DF2_prefactor_over_the_top_at_300_°C_per_s": "5.0e+12", "log10_rate_constant_per_s": {"rev-vdW-DF2": [5.4, 6.7, 7.7], "r²SCAN+rVV10": [6.3, 7.5, 8.3], "optB88-vdW": [5.1, 6.5, 7.5], "RPBE": [2.2, 4.1, 5.5], "range": [4.1, 3.4, 2.8], "range_without_RPBE": [1.2, 1.0, 0.8]}}, "backward": {"rev-vdW-DF2_zero_point_change_to_the_top_eV": -0.01, "rev-vdW-DF2_prefactor_over_the_top_at_300_°C_per_s": "1.1e+12", "log10_rate_constant_per_s": {"rev-vdW-DF2": [0.2, 2.3, 3.8], "r²SCAN+rVV10": [-0.8, 1.5, 3.0], "optB88-vdW": [0.0, 2.1, 3.6], "RPBE": [-2.9, -0.3, 1.5], "range": [3.1, 2.6, 2.3], "range_without_RPBE": [1.0, 0.8, 0.8]}}}, "in_rev-vdW-DF2": {"apart": {"CH3CH(C)NC(CH3)O*": "C to 3 Co; N to 1 Co; O to 1 Co", "CH3C(O)N*": "N to 3 Co; O to 1 Co", "CH3CHC*": "C to 3 Co; C to 1 Co"}, "along_the_path": {"before": {"eV_against_the_top_on_the_structures_mesh": -0.73, "parting_C2–N8_Å": 1.49, "bonded": "C to 3 Co; N to 1 Co; O to 1 Co"}, "top": {"eV_against_the_top_on_the_structures_mesh": 0.0, "parting_C2–N8_Å": 1.98, "bonded": "C to 3 Co; N to 3 Co; C to 1 Co; O to 1 Co"}, "after": {"eV_against_the_top_on_the_structures_mesh": -0.73, "parting_C2–N8_Å": 3.13, "bonded": "C to 3 Co; N to 3 Co; O to 1 Co"}}, "at_the_top": {"bonds_to_the_slab_Å": {"C1–Co(s)": [1.84, 1.88, 1.92], "N8–Co(s)": [1.92, 2.07, 2.08], "C9–Co(s)": [2.29], "O14–Co(s)": [1.99]}, "own_bonds_Å": {"C1–C2": 1.44, "C2–C4": 1.5, "N8–C9": 1.37, "C9–C10": 1.5, "C9–O14": 1.3}, "bader_charge_e": -1.23, "bader_charges_e": {"C1": -0.54, "C2": 0.07, "C4": 0.03, "N8": -1.04, "C9": 1.1, "C10": 0.03, "O14": -1.09}, "work_function_eV": {"clean": 5.21, "with_it": 4.1}, "d_band_centre_of_the_bonded_atoms_when_clean_eV": -1.39, "moment_of_the_cell_μB": {"clean": 106.89, "with_it": 104.51}, "largest_move_of_a_slab_atom_Å": 0.15, "wavenumbers_cm-1": "376i 65 106 116 140 158 178 196 229 244 274 351 384 482 493 515 567 611 854 876 920 978 991 1003 1053 1155 1242 1293 1309 1338 1348 1412 1416 1419 1430 2928 2939 2988 3001 3014 3027 3050", "structure_Å": "C1 0.00 0.00 1.21; C2 -0.38 0.77 2.36; H3 0.42 1.33 2.86; C4 -1.45 0.25 3.29; H5 -1.03 -0.59 3.86; H6 -1.79 1.02 3.99; H7 -2.31 -0.13 2.71; N8 -1.42 2.16 1.42; C9 -1.80 3.25 2.16; C10 -0.97 3.79 3.30; H11 0.09 3.54 3.18; H12 -1.34 3.37 4.25; H13 -1.09 4.88 3.34; O14 -3.00 3.74 2.01; Co(s) -1.25 -0.72 0.01; Co(s) 1.29 -0.65 0.07; Co(s) 0.03 1.55 0.08; Co(s) -2.52 1.45 0.01; Co(s) -1.16 3.65 0.00; Co(s) -3.71 3.64 0.15"}}, "run_times": ["a search for a fragment's poses with the learned potential PET-MAD (78 atoms): 569 s on 16 vCPUs (Intel Xeon).", "a search for a step's saddles with the learned potential PET-MAD (78 atoms): 1,571 s on 16 vCPUs (Intel Xeon).", "rev-vdW-DF2 search for a saddle and its ends in our DFT code, with the learned potential PET-MAD choosing the steps, 2 runs (78 atoms): 620 to 2,118 s each on 16 vCPUs (AMD EPYC, Intel Xeon).", "rev-vdW-DF2 relaxation of a slab in our DFT code (64 atoms): 82 s on 16 vCPUs (Intel Xeon).", "rev-vdW-DF2 single point on a slab in our DFT code, with a search for lower electronic states, 3 runs (64 to 78 atoms): 138 to 294 s each on 16 vCPUs (Intel Xeon).", "r²SCAN+rVV10 single point on a slab in our DFT code, with a search for lower electronic states, 2 runs (64 to 78 atoms): 241 to 956 s each on 16 vCPUs (AMD EPYC, Intel Xeon).", "optB88-vdW single point on a slab in our DFT code, with a search for lower electronic states, 2 runs (64 to 78 atoms): 277 to 536 s each on 16 vCPUs (Intel Xeon).", "RPBE single point on a slab in our DFT code, with a search for lower electronic states, 2 runs (64 to 78 atoms): 124 to 412 s each on 16 vCPUs (AMD EPYC, Intel Xeon).", "searches for saddles and their ends with a learned potential, and not DFT (78 atoms): 13 s on one shared H100.", "rev-vdW-DF2 force constants of an adsorbate by finite differences in our DFT code, 3 runs (78 atoms): 628 to 693 s each on 16 vCPUs (AMD EPYC, Intel Xeon)."]}